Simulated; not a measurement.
{"formula": "Cs3In2I7", "space_group": "I4/mmm", "property": "orbital make-up of the electronic states", "method": {"name": "r²SCAN+rVV10, with Löwdin's projections of the states", "program": "our DFT code", "known_error": "In our tests on 61 crystals, our DFT code and VASP agreed within 0.05 eV on a centre and 1 point on a share nine times in ten, but another choice of orbitals often changes a share by 10 to 60% of itself, and typically moves a centre by 0.1 eV, or by 0.3 for an early metal's d and 0.7 for a metal's p."}, "notes": ["Our DFT code projects the states on free atoms' orbitals, made orthogonal by Löwdin's method, and our own script averages over energy, so counts and shares are approximate.", "A shell's centre is the mean energy of the middle 80% of its filled states, over all its element's atoms, and its marks are the means around their 10% and 90% points. Its count includes its share of the bonds, so a formally empty shell has one too.", "Energies are from the Fermi level, and states are counted down to −17 eV. A shell may have gaps between its marks, so its centre is a mean and needn't be a level. Weight in a distant band can pull a mark far out, and the centre too.", "Densities of states are of both spins, and are converged to about 5%, except beside narrow peaks and in dips. Those at the Fermi level are averaged over about 0.1 eV, so beside a steep edge they take in its tail.", "The empty d shell of Cs isn't projected on, though those of Ca, Sr and Ba are. So the other atoms' figures take in part of that weight, and can read up to about a fifth higher than they would beside one of those three.", "The rest of the states lies in shells that aren't named, such as most elements' outer s, or in no orbital, as between the atoms. Most metals' empty p shells aren't projected on, so their neighbours' counts and shares take in part of that weight.", "These states are calculated without spin–orbit coupling, which would split Cs 5p, I 5p and In 5p."], "caution": "The crystal's structure or ground state is in some doubt; see the notes after the results.", "values": {"filled_shells": {"Cs 5p": {"electrons_per_atom": 6.0, "centre_eV": -9.09, "lower_mark_eV": -9.1, "upper_mark_eV": -9.1}, "In 5s": {"electrons_per_atom": 1.4, "centre_eV": -4.85, "lower_mark_eV": -9.5, "upper_mark_eV": -0.4}, "In 5p": {"electrons_per_atom": 1.5, "centre_eV": null, "lower_mark_eV": null, "upper_mark_eV": -2.4}, "I 5p": {"electrons_per_atom": 5.4, "centre_eV": -2.81, "lower_mark_eV": -4.6, "upper_mark_eV": -2.0}}, "states_at_the_fermi_level_per_eV_per_atom": 0.15, "mean_states_per_eV_per_atom_in_ranges_from_the_fermi_level": {"−1.5 to 0 eV": 0.099, "−0.3 to 0 eV": 0.15, "0 to 0.3 eV": 0.18, "0 to 1.5 eV": 0.11}, "shares_at_the_fermi_level_percent": {"I 5p": 41, "In 5s": 41, "In 5p": 10, "the rest": 8}, "states_at_the_fermi_level_per_eV_per_atom_of_its_element": {"In 5s": 0.38, "In 5p": 0.092, "I 5p": 0.11}}, "structure": {"cell": {"a": 5.971, "c": 31.324}, "sites": [["Cs", "2a", 0, 0, 0], ["Cs", "4e", 0, 0, 0.1804], ["In", "4e", 0, 0, 0.3991], ["I", "2b", 0, 0, 0.5], ["I", "4e", 0, 0, 0.3014], ["I", "8g", 0, 0.5, 0.0961]], "relaxed_in": "r²SCAN+rVV10", "starting_structure": "a calculated one from the Alexandria database"}, "ground_state": {"method": "r²SCAN+rVV10", "program": "our DFT code", "energy_above_hull_meV_per_atom": 25, "magnetic_order": "none"}, "notes_on_the_results": {"notes": ["Part of In 5p lies far down, among the s bands, which pull its lower mark down to −13.4 eV, and can pull its centre too, which comes out at −6.24 eV, so neither is given as a value.", "Within 1.5 eV of the Fermi level the density of states, per eV and atom and averaged over about 0.1 eV, is highest (0.20) at +0.15 eV. It stays above half of that from −0.72 to +0.83 eV. Within 1.5 eV of the Fermi level it is lowest (0.019) at the upper end of that range.", "The remaining notes are on the crystal's structure and ground state.", "In our runs, under 1% of the halogen-rich crystals that began from a measured structure were metals without moments. So the real crystal may distort, split its valences or take moments, and have a gap, though HSE06 seldom opened one in such a metal's own structure."]}, "run_times": {"this_property": ["Our DFT code, r²SCAN+rVV10 single point with density of states (12 atoms, 6×6×6 k-mesh, 11×11×11 k-mesh for the density of states): 97 s on 16 vCPUs (Intel Xeon)."]}}